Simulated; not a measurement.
{"formula": "Ni5CoS8", "space_group": "F-43m", "property": "magnetic ground state among collinear orders", "method": {"name": "r²SCAN", "program": "dft", "known_error": "On metals of V to Ni other than oxides and halides in our tests, it told rightly whether a magnet has a net moment or is an antiferromagnet in 82 of 96, made strong magnets' net moments 14% too large on average, and gave moments to 13 of 22 that have no magnetic order. Its competing phases and elements may have used any of our builds. Put on one zero, their energies agreed within 0.13 meV per atom in nine of ten, but about one magnetic run in fifty ended in another state."}, "notes": ["The moments are spins alone, and a site's is that within a sphere whose radius is about 0.4 of its atom's shortest bond.", "A label such as Ni1 counts that element's sites, in the structure's order.", "Moments that are too large can reverse the polarisation's sign, as they do in iron.", "In our tests r²SCAN made most magnetic metals' net moments too large, a few by over half. A weak moment can be several times too large, and even a large one may not be real.", "Without a U, r²SCAN can turn an insulating sulfide or selenide with moments into a metal, as r²SCAN did GaV₄S₈ in our tests, though most such metals had no gap in HSE06 either."], "caution": "Some of these results are doubtful; see the notes after them.", "structure": {"cell": {"a": 9.465}, "sites": [["Ni", "4a", 0, 0, 0], ["Ni", "16e", 0.6253, 0.6253, 0.6253], ["Co", "4c", 0.25, 0.25, 0.25], ["S", "16e", 0.383, 0.383, 0.383], ["S", "16e", 0.8669, 0.8669, 0.8669]], "relaxed_in": "r²SCAN", "starting_structure": "a calculated one from the Materials Project"}, "values": {"magnetic_order": "ferrimagnetic", "kind_of_order_is_decided_in_this_method": true, "net_moment_μB_per_formula_unit": 0.61, "magnetisation_T": 0.033, "site_moments_μB": {"Ni1": 0.71, "Ni2": -0.59, "Co": 1.81, "S2": 0.04}, "spin_polarisation_at_fermi_level_percent": -52, "list_of_orders": [{"order": "parallel spins on Ni1 and Co with Ni2 opposed", "energy_meV_per_magnetic_atom": 0}, {"order": "spins opposed in 2/3 of the Co–Co pairs at 6.69 Å (0.2 μB on only 4/5 of the Ni)", "energy_meV_per_magnetic_atom": 45}, {"order": "spins opposed in 2/3 of the Co–Co pairs at 6.69 Å (0.3 μB on only 4/5 of the Ni)", "energy_meV_per_magnetic_atom": 45}, {"order": "no moments", "energy_meV_per_magnetic_atom": 68}]}, "ground_state": {"method": "r²SCAN", "program": "dft", "energy_above_hull_meV_per_atom": 18}, "notes_on_the_results": {"notes": ["By their coarse meshes of k-points, the list's energies can be several meV off.", "The polarisation is averaged over about 0.1 eV, and is negative since it favours the minority spin.", "Spins are parallel out to 3.35 Å, and opposed in all of the Ni1–Ni2 pairs at 3.92 Å and in all of the Co–Ni2 pairs at 3.92 Å.", "This is the lowest state found from 19 collinear starts. The list's distances and energies, per Ni or Co atom, are from rougher runs with fewer k-points, on the structure relaxed from parallel spins. With the two compared states relaxed and with the full k-points, the best other state whose large spins aren't parallel lies 40 meV per Ni or Co atom higher.", "It isn't a half-metal: the majority spin has a gap of 0.10 eV, but the Fermi level lies 0.24 eV below it."]}}